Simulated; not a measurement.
{"film": "Ni", "face": "Ni(111)", "precursor": "NiCp2", "co_reactants": ["H2O"], "abbreviations": {"CpH": "cyclopentadiene, C5H6", "Cp": "cyclopentadienyl, C5H5"}, "about": "A calculated cycle of thermal atomic layer deposition (ALD), in growth on one face of the film itself, so it says nothing of nucleation on another material. Its values are calculated, and use a measurement only where they say so. The precursor and the process may never have been tried, and volatility wasn't calculated. * marks an adsorbed species, (g) a gas and (s) a solid. Formulas show which atoms are joined, and no multiple bonds.", "caveat": "In rev-vdW-DF2's tests of this slab with Cl, CO and an adatom, a finer k-mesh than the energies' moved an energy of adsorption by up to 0.01 eV (0.8%), a wider cell (where the site was the same) by 0.007 eV (0.4%), and more held layers by 0.01 eV (0.6%), where the percentages are of those energies' mean size. r²SCAN+rVV10 makes the clean slab a stronger magnet than rev-vdW-DF2 does (0.81 μB an atom against 0.65), and can stand apart on it: counted from CH₄ and H₂, it puts a C atom 0.48 eV higher, against at most 0.13 on the pure metals without spin.", "series": ["Thermal ALD on Ni(111) with H2O, in which the metal's precursor changes", "Thermal ALD on Ni(111) from NiCp2, in which the co-reactant changes", "Thermal ALD from NiCp2 and H2O, in which the film or its face changes"], "conditions": "NiCp2 at 10 Pa for 2 s, then H2O at 100 Pa for 10 s, each followed by 5 s in vacuum.", "method": {"slab": "The slab was cut from the crystal at rev-vdW-DF2's lattice (a = 3.497 Å), and is 6.1 Å thick, with its lowest 50% of atoms held. It's a magnet in rev-vdW-DF2, with up to 0.7 μB on an atom, and the learned potentials that proposed its structures take no spin.", "dft": "Plane-wave PAW DFT in our DFT code. Each adsorbed fragment and each step was calculated alone on a slab about 11 to 14 Å wide. Learned potentials proposed poses and paths, and rev-vdW-DF2 gave the structures and the adsorbates' harmonic vibrations. r²SCAN+rVV10, optB88-vdW and RPBE are single points on those. optB88-vdW is close kin to rev-vdW-DF2, so their agreement shows little. RPBE has no dispersion, and can leave a molecule unbound on those structures, which acts as a false barrier to its landing, so its kinetics means little for bulky precursors.", "network": "The steps were listed by rule: the loss of each ligand, the scissions of small fragments, chosen transfers of H and of ligands, and the ways to volatile products. A step outside that list may be faster. A metal complex or silane that any of our cycles doses is taken only in the pose in which it lands, even where a step makes it on the face. Some have a form that is lower by 0.2 to about 2 eV, so such a step can be far too slow. A larger ligand breaks down only by the one or two routes that a rough search with the learned potential PET-MAD found easiest, and takes H in one order. That choice matters: for one Ru precursor, adding other cycles' carbon fragments cut the growth 7 to 600 times, and the precursor's own deposition thousands of times.", "rates": "Harmonic transition-state theory, on the adsorbates' own modes less a saddle's lowest, with those under 50 cm⁻¹ raised to that, and ideal gases with their full entropy. There's no tunnelling, and equivalent paths count once. Diffusion and a molecule's landing in its adsorbed state are assumed to have no barrier. An atom joins or leaves a solid, with no barrier, as a bare adatom. On a flat face a lone one usually lies well above the solid, so the last ligand may leave more easily at a real step or island. A metal atom can also do so with one of the face's O, as at a kink, and in a further run with one halogen. Either can give etching, which may or may not be real. Where DFT's layers of a compound film's own elements, or of Al or Zn, gather into islands, atoms also pass straight between those and the solids, which can speed etching as well as growth, though a step's values are a lone adatom's. Other atoms first have to leave theirs.", "simulation": "Our own mean-field rate equations, with 15 sites a nm² and nothing fitted to measurements, ran from the clean face for up to 100 cycles. Residues can go on building up for thousands, so even a growth that isn't marked as still changing may later fall, or stop. By-products never return, one with a metal, Si or B but no C or H leaves no faster than its vapour pressure in that functional allows (where it isn't also a reactant, and the calculated solids and 100 Pa of O2 can make it up; RPBE's is often many powers of ten above the others', and can give false etching), and the face keeps its structure. In a cycle, residues stay on top and block the face, and a solid that their chemical potentials favour is only noted. The precursor was also run by itself, on the steps that all its cycles on this face share, and once more with its metal's carbides, nitrides, oxides and phosphides free to grow and one atomic layer of the film within reach. Any carbon of its own can also become graphite, with no barrier, in a third such run, and in no other. In those three its own O, and its N except on a nitride, are crowded as its other fragments are. No other solid has a surface of its own, so the model can miss the growth of an oxide that ends a real window. The cycles ended sooner only where they repeated exactly, or were very slow to integrate. Any others are marked as still changing if their deposit varied by over 5% plus 0.005 atoms a nm² in the last 30, unless they swing. A swing's mean can depend on the time steps. Bare foreign adatoms that are under 1e-20 a site name no solid, unless the face also holds islands of them, or bare carbon chains.", "crowding": "A fragment's binding weakens as in DFT's layers of it, or of one with the same two or more atoms other than H, and steeply beyond the densest, which a small cell can make too sharp for a large ligand. Any other, and NH3, is raised by the layer's spreading pressure times its van der Waals footprint, and if it's volatile by at most its binding. Any attraction in DFT's layers is left out, unless single atoms gather into islands. A gas with a calculated vapour pressure counts as volatile above 1e-4 Pa, a sharp switch that can itself start or stop the growth. Only this cycle's own layers lend their curves, so another cycle on this face may crowd the same fragment differently. A molecule that may lie on top of the layer takes almost no room, so one that evaporates slowly can pile up past a layer. A metal complex's saddle is raised as its reactants are, and any other by the mean of its two sides. There are no hydrogen bonds between unlike species, so NH3 and H2O are hindered too much. In 5678 of our rev-vdW-DF2 calculations of a fragment or a saddle in a layer of another, made after this rule was chosen, the mean rise was 0.52 eV, and 0.80 eV by this rule, whose mean error was 0.50 eV (77% of the rises' mean size). 40% of those layers were of O, CO, Cl or F, and 75% on pure metals. A full layer can jam, since a step's products need their whole size in it, which can give a false lack of growth. Growth can be very sensitive to those sizes: making one residue 7% smaller cut one cycle's a hundredfold, and giving fragments that differ only in H their own sizes, in place of one, moved some onsets by over 200 K, in several functionals alike. The model also assumes that H crowds only H, that bare metal atoms crowd only each other, that a co-reactant's own O, N, halogen, Si, B, Al or Zn species crowd only each other (but for O beside a halide or oxide precursor), and that all the rest crowd each other. In DFT's layers those groups do crowd each other. The assumption stands in for a real layer's defects and for reactions on top of it, so the groups' amounts can add up to more than a real face holds. One further run has a single group. Where a layer was calculated in two cells, and its lone fragment binds more strongly in the wider one than in the narrower, that gain is left out, as is any smaller repulsion."}, "checks_against_measurements": ["This model missed our pass mark against published processes (70% of each outcome right, and temperatures within 50 K, better than guessing their median and 75% in order). So did an earlier version, whose cases guided its changes. It ran at its own doses, on flat faces, and is fitted to no case, but wasn't built blind to any. Growth counted, self-limited or not, at any temperature that the paper tried, unless one foreign solid stayed favoured. The figures are rev-vdW-DF2's. Its new cases are too few for a pass. Of 6 processes that grew the metal, it grew it in 3, but all of those are just old cases with one more dose. In 6 that grew an oxide or a nitride, it grew no metal, but nothing else either. For 7 precursors, its temperatures of decomposition were a mean 219 K from the published ones (42% of the absolute temperature; +162 K with its sign), or 120 K (23%; +40 K) if their carbon can become graphite, against 85 K for guessing their median. Many of the published ones are only upper bounds, and one is disputed. On the old cases, which are no test of the changes, it grew the metal in 19 of the 24 that did (RPBE in 4, and rev-vdW-DF2 in 2 if every adsorbate crowds every other), and wrongly in 3 of the 11 that didn't. It was off by 78 K (16%; +58 K) in 18 lowest reported temperatures of growth, against 47 K for guessing, and by 267 K (50%; +255 K) in 8 of decomposition, or 126 K (24%; +37 K) with graphite, against 86 K. Temperatures outside 50 to 650 °C count as those ends, and without graphite 9 of the 15 precursors didn't decompose below 650 °C. Most of the processes that grew the metal burn the ligands of Ru, Rh or Ir, and none confirms the model's growth from a chloride, or of a silicide or an aluminide.", "The model also missed our pass mark on published processes for Co, Cu, Ni, Pt, W and four nitrides, with no silicide or aluminide among them. They were listed beforehand, but the model was then changed after runs on closely related cycles, and a few weren't calculated. In rev-vdW-DF2 it grew the metal in 13 of 15 that did (7 if every adsorbate crowds every other, and 4 in RPBE), though two of those were only a Cu precursor's own decomposition. The count stayed at 13 until more of nitrogen's steps were added, which made it 14, but that came after these results had been seen, so the gain is no test. It grew the metal in just 2 of 12 more that had been set aside as poorer tests. It grew a conducting nitride in 2 of 10 that did, and only from 450 °C. Of 28 that gave an oxide, another nitride or nothing, it wrongly grew the conductor in 11 (4 with that crowding), and nothing in 14. With O₂ or O₃ as the only co-reactant, all 12 processes of Co, Cu, Ni and W really gave oxides, but it gave the metal in 7. It was off by a mean 122 K (23% of the absolute temperature; +89 K with its sign) in 11 lowest reported temperatures of growth, most of all on the nitrides, against 79 K for guessing their median. In 11 temperatures of decomposition, many only bounds and none on Cu or Ni, it was off by 264 K (51%; +264 K), or 135 K (26%; +84 K) with graphite, against 66 K. Those figures count as 650 °C the 2 that didn't grow below that, and the 7 that didn't decompose (1 with graphite).", "Against the tabulated enthalpies of 26 whole reactions of 12 precursors (halides, carbonyls and RuO₄), for each molecule of precursor, the mean absolute error was 1.57 eV (47% of the mean size) in rev-vdW-DF2, 1.59 (47%) in r²SCAN+rVV10, 1.94 (57%) in optB88-vdW and 1.76 (52%) in RPBE. Every one was too far uphill in every method, so the methods' spread doesn't show this error. VASP repeated three of them in all but RPBE, and was a further 0.05 to 0.36 eV uphill (2% to 13% of the error). In rev-vdW-DF2, 93 differences between them of over 0.3 eV (5.1 on average) were 15% off, and 95% had the right sign. So rev-vdW-DF2 missed our pass mark (0.5 eV and 15%). For 3 that burn two precursors' ligands, the mean absolute error was 5.53 eV (8.9% of the mean size) in rev-vdW-DF2, 4.46 (7.1%) in r²SCAN+rVV10, 5.67 (9.1%) in optB88-vdW and 4.88 (7.8%) in RPBE. So rev-vdW-DF2 missed our pass mark (the same).", "Against 15 barriers of small molecules on Ru, Rh, Ir and NiAl, derived from measurements (three are those of functionals that match molecular beams, one of them RPBE), the mean absolute error was 0.41 eV (46% of the mean size) in rev-vdW-DF2, 0.50 (55%) in r²SCAN+rVV10, 0.35 (39%) in optB88-vdW and 0.16 (18%) in RPBE. On average rev-vdW-DF2 put the 7 from the gas 0.56 eV (77%) too low, the 5 splittings on the surface 0.29 eV (31%) too low and the 3 recombinations 0.28 eV (22%) too high. In rev-vdW-DF2, 29 differences between them of over 0.2 eV (0.87 on average) were 58% off, and 86% had the right sign. So rev-vdW-DF2 missed our pass mark (0.2 eV and 25%, with differences under 50% off and 85% right in sign). RPBE met it. Trends between faces are barely tested. No measured case had a halogen, a precursor or a large ligand, or was on Mo or a silicide.", "Against 9 binding energies of H, O and small molecules on Ru, Rh and Ir, derived from measurements, the mean absolute error was 0.33 eV (29% of the mean size) in rev-vdW-DF2, 0.49 (43%) in r²SCAN+rVV10, 0.33 (29%) in optB88-vdW and 0.29 (25%) in RPBE. In rev-vdW-DF2, all of them were too strong. RPBE's error is mostly that of NH₃ and two alkanes, which it binds too weakly or not at all. In rev-vdW-DF2, 7 differences between them of over 0.2 eV (0.61 on average) were 25% off, and 100% had the right sign. So rev-vdW-DF2 missed our pass mark (0.2 eV and 25%, with differences under 50% off and 85% right in sign). Trends between faces are barely tested. No measured case had a halogen, a precursor or a large ligand, or was on Mo or a compound."], "this_network": {"fragments": 70, "steps": {"with a saddle": 95, "with no saddle on their lowest proposed path": 1, "with an estimated top": 2}, "layers": 12}, "how_steps_are_given": "Each functional's list is the reaction energy and the barrier (electronic, in eV), and log10 of the rate constant per second at 200, 300 and 400 °C. All are for the bare face, and count from reactants that lie apart, so crowding changes them. A rate is the constant times each reactant's coverage, and a landing's is for one site at its dose's pressure. The bonds and the prefactor are rev-vdW-DF2's, and the prefactor goes with the electronic barrier at 300 °C. The lists of fastest steps rank only scissions, chosen transfers and desorption, and not additions or most other reverse steps, which may be faster.", "cycle": {"simulation": "rev-vdW-DF2's at 350 °C", "outcome": "self-limited growth", "its last cycle's balance for each Ni atom, to two figures, without traces but with side reactions, which an endless supply of gas can make huge": "NiCp2(g) + 18 H2O(g) → Ni(s) + 8.4 CO2(g) + 1.6 CO(g) + 23 H2(g)", "route": "One closed route along that cycle's net flows, for one unit of Ni. Others run beside it, so its net reaction needn't be the balance.", "net": {"reaction": "NiCp2(g) + 20 H2O(g) → Ni(s) + 10 CO2(g) + 25 H2(g)", "electronic energy, and free energy at 200, 300 and 400 °C with each gas at 1 bar, in eV": {"rev-vdW-DF2": [6.92, -4.23, -5.66, -7.15], "r²SCAN+rVV10": [9.18, -1.97, -3.39, -4.88], "optB88-vdW": [5.85, -5.3, -6.72, -8.22], "RPBE": [6.24, -4.91, -6.34, -7.83]}, "agreement": "The functionals agree on the sign at 300 °C, where they differ by up to 3.33 eV, or 60% of its mean size.", "by_other_methods": {"about": "Enthalpy at 298 K, partly from measurement. The gases and the solid's free atoms are in each method, in Gaussians, with rev-vdW-DF2's vibrations. The atoms condense by their elements' measured enthalpies of sublimation (CRC Handbook, 2000), and a compound forms from its elements in rev-vdW-DF2. It has no spin–orbit coupling, whose lowering of a heavy atom would put deposition further downhill. No rate or simulation uses it. Against the tabulated enthalpies of 12 reductions of gaseous halides and oxides by H₂, the mean absolute error was 0.46 eV (20% of the mean size) in ωB97M-V, 0.55 (23%) in ωB97M(2) and 0.35 (15%) in CCSD(T). So ωB97M-V missed our pass mark (0.5 eV and 15%). On the 26 reactions by which the slabs' methods were checked, the mean absolute error was 0.72 eV (21% of the mean size) in ωB97M-V, 0.85 (25%) in ωB97M(2) and 0.32 (9.4%) in CCSD(T). On the 3 that burn ligands, the mean absolute error was 1.68 eV (2.7% of the mean size) in ωB97M-V, 1.68 (2.7%) in ωB97M(2) and 0.32 (2.1%) in CCSD(T) (on the 1 that gave a value). No scored case had Rh or Ir. The double hybrid ωB97M(2) can break down on Ni and Co complexes: it gives 4.0 eV for Ni(CO)4 → Ni + 4 CO, over twice CCSD(T)'s 1.9. No scored case had Co.", "enthalpy_at_25_°C_eV": {"CCSD(T)": 7.02, "ωB97M-V": 6.41, "ωB97M(2)": 6.53}}}, "doses": [{"dose": "NiCp2", "sum": "NiCp2(g) → Ni(s) + 2 CCHCCHC* + 3 H2(g)", "steps": [{"step": "NiCp2(g) → NiCp2*", "rev-vdW-DF2": [-1.74, 0.0, 3.8, 3.7, 3.7], "r²SCAN+rVV10": [-1.64, 0.0, 3.8, 3.7, 3.7], "optB88-vdW": [-1.64, 0.0, 3.8, 3.7, 3.7], "RPBE": [0.05, 0.05, -1.2, -1.0, -0.8]}, {"step": "NiCp2* → Ni(Cp)* + (Cp)*", "note": "Its top isn't a converged saddle, but is held where a learned potential's was.", "rev-vdW-DF2": [-1.81, 0.5, 7.1, 7.9, 8.4], "r²SCAN+rVV10": [-1.78, 0.47, 7.4, 8.1, 8.7], "optB88-vdW": [-1.85, 0.55, 6.5, 7.4, 8.0], "RPBE": [-1.52, 0.67, 5.3, 6.4, 7.2], "log10_prefactor": 12.2}, {"step": "Ni(Cp)* → Ni* + (Cp)*", "rev-vdW-DF2": [0.13, 0.41, 8.2, 8.8, 9.2], "r²SCAN+rVV10": [0.18, 0.49, 7.2, 8.0, 8.6], "optB88-vdW": [0.22, 0.5, 7.1, 7.9, 8.5], "RPBE": [0.79, 1.14, 0.3, 2.3, 3.7], "bonds_at_the_saddle": "Ni–C 2.63 Å", "log10_prefactor": 12.3}, {"step": "(Cp)* → CHCHCHCHCH*", "times": "2", "rev-vdW-DF2": [0.52, 0.9, 3.6, 5.2, 6.3], "r²SCAN+rVV10": [0.49, 0.91, 3.6, 5.1, 6.3], "optB88-vdW": [0.61, 0.97, 2.9, 4.6, 5.8], "RPBE": [0.7, 1.02, 2.4, 4.2, 5.4], "bonds_at_the_saddle": "C–C 2.04 Å", "log10_prefactor": 13.2}, {"step": "CHCHCHCHCH* → CHCHCCHCH* + H*", "times": "2", "rev-vdW-DF2": [-0.2, 0.35, 10.6, 11.0, 11.4], "r²SCAN+rVV10": [-0.29, 0.24, 11.8, 12.1, 12.2], "optB88-vdW": [-0.19, 0.39, 10.2, 10.7, 11.1], "RPBE": [-0.16, 0.39, 10.1, 10.7, 11.1], "bonds_at_the_saddle": "C–H 1.65 Å", "log10_prefactor": 14.1}, {"step": "CHCHCCHCH* → CHCHCCHC* + H*", "times": "2", "rev-vdW-DF2": [0.1, 0.72, 6.6, 7.8, 8.6], "r²SCAN+rVV10": [0.14, 0.75, 6.3, 7.5, 8.4], "optB88-vdW": [0.15, 0.77, 6.0, 7.3, 8.2], "RPBE": [0.17, 0.8, 5.7, 7.0, 7.9], "bonds_at_the_saddle": "C–H 1.79 Å", "log10_prefactor": 14.1}, {"step": "CHCHCCHC* → CCHCCHC* + H*", "times": "2", "rev-vdW-DF2": [0.12, 0.75, 6.4, 7.6, 8.4], "r²SCAN+rVV10": [0.19, 0.8, 5.8, 7.1, 8.0], "optB88-vdW": [0.17, 0.81, 5.8, 7.1, 8.0], "RPBE": [0.2, 0.84, 5.4, 6.8, 7.8], "bonds_at_the_saddle": "C–H 1.80 Å", "log10_prefactor": 14.2}, {"step": "2 H* → H2*, with no saddle by assumption", "times": "3", "note": "Many starts of H2* fell apart as they relaxed on the learned potential PET-MAD, so the simulation lets it split and rejoin with no saddle, beside any path that has one. DFT didn't test that.", "reaction_energy_eV": {"rev-vdW-DF2": 0.82, "r²SCAN+rVV10": 0.85, "optB88-vdW": 0.79, "RPBE": 0.76}}, {"step": "H2* → H2(g)", "times": "3", "rev-vdW-DF2": [0.26, 0.26, 11.8, 12.2, 12.4], "r²SCAN+rVV10": [0.35, 0.35, 10.9, 11.4, 11.7], "optB88-vdW": [0.2, 0.2, 12.5, 12.7, 12.9], "RPBE": [0.0, 0.0, 13.0, 13.1, 13.1], "log10_prefactor": 14.4}, {"step": "Ni* → Ni(s)", "reaction_energy_eV": {"rev-vdW-DF2": -1.17, "r²SCAN+rVV10": -1.26, "optB88-vdW": -1.11, "RPBE": -1.05}}]}, {"dose": "H2O", "sum": "2 CCHCCHC* + 20 H2O(g) → 10 CO2(g) + 22 H2(g)", "steps": [{"step": "CCHCCHC* → CCHC* + CHC*", "times": "2", "rev-vdW-DF2": [0.48, 1.47, -1.6, 1.1, 3.0], "r²SCAN+rVV10": [0.52, 1.54, -2.3, 0.5, 2.5], "optB88-vdW": [0.52, 1.48, -1.6, 1.1, 2.9], "RPBE": [0.51, 1.53, -2.2, 0.6, 2.6], "bonds_at_the_saddle": "C–C 2.15 Å", "log10_prefactor": 14.0}, {"step": "CCHC* → CHC* + C*", "times": "2", "rev-vdW-DF2": [0.23, 1.26, 0.3, 2.6, 4.2], "r²SCAN+rVV10": [0.21, 1.19, 1.1, 3.3, 4.8], "optB88-vdW": [0.25, 1.28, 0.1, 2.5, 4.1], "RPBE": [0.34, 1.33, -0.3, 2.1, 3.8], "bonds_at_the_saddle": "C–C 2.03 Å", "log10_prefactor": 13.8}, {"step": "H2O(g) → H2O*", "times": "20", "rev-vdW-DF2": [-0.44, 0.0, 5.3, 5.2, 5.2], "r²SCAN+rVV10": [-0.59, 0.0, 5.3, 5.2, 5.2], "optB88-vdW": [-0.46, 0.0, 5.3, 5.2, 5.2], "RPBE": [-0.05, 0.0, 3.5, 3.6, 3.8]}, {"step": "CO2* → CO2(g)", "times": "10", "rev-vdW-DF2": [0.15, 0.15, 12.5, 12.6, 12.7], "r²SCAN+rVV10": [0.22, 0.22, 11.8, 12.0, 12.2], "optB88-vdW": [0.21, 0.21, 11.9, 12.1, 12.3], "RPBE": [-0.08, 0.0, 13.0, 13.1, 13.1], "log10_prefactor": 14.0}, {"step": "C2H2* → 2 CH*", "times": "4", "rev-vdW-DF2": [0.32, 1.07, 2.0, 4.0, 5.3], "r²SCAN+rVV10": [0.52, 1.18, 0.8, 2.9, 4.4], "optB88-vdW": [0.28, 1.07, 2.0, 4.0, 5.3], "RPBE": [0.31, 1.09, 1.8, 3.8, 5.2], "bonds_at_the_saddle": "C–C 1.90 Å", "log10_prefactor": 13.3}, {"step": "HCO* → CO* + H*", "times": "8", "rev-vdW-DF2": [-1.26, 0.21, 11.3, 11.7, 11.9], "r²SCAN+rVV10": [-1.22, 0.16, 11.8, 12.1, 12.2], "optB88-vdW": [-1.21, 0.25, 10.9, 11.3, 11.6], "RPBE": [-1.31, 0.22, 11.2, 11.6, 11.8], "bonds_at_the_saddle": "C–H 1.17 Å", "log10_prefactor": 13.5}, {"step": "CHC* + H* → C2H2*", "times": "4", "rev-vdW-DF2": [-0.31, 0.82, 5.1, 6.6, 7.7], "r²SCAN+rVV10": [-0.29, 0.84, 4.9, 6.5, 7.6], "optB88-vdW": [-0.34, 0.83, 4.9, 6.5, 7.6], "RPBE": [-0.39, 0.85, 4.8, 6.3, 7.5], "bonds_at_the_saddle": "C–H 1.77 Å", "log10_prefactor": 13.8}, {"step": "2 H* → H2*, with no saddle by assumption", "times": "22", "values": "as above"}, {"step": "H2* → H2(g)", "times": "22", "values": "as above"}, {"step": "H2O* + O* → 2 OH*", "times": "20", "rev-vdW-DF2": [-0.25, 0.35, 8.7, 9.2, 9.6], "r²SCAN+rVV10": [-0.7, 0.13, 11.0, 11.1, 11.2], "optB88-vdW": [-0.26, 0.33, 8.9, 9.4, 9.8], "RPBE": [0.01, 0.45, 7.6, 8.3, 8.8], "bonds_at_the_saddle": "O–H 1.65 Å, H–O 1.02 Å", "log10_prefactor": 12.3}, {"step": "OH* → H* + O*", "times": "40", "rev-vdW-DF2": [-0.22, 1.03, 4.0, 5.6, 6.8], "r²SCAN+rVV10": [-0.03, 1.27, 1.5, 3.6, 5.0], "optB88-vdW": [-0.19, 1.09, 3.4, 5.1, 6.3], "RPBE": [-0.18, 1.05, 3.9, 5.5, 6.7], "bonds_at_the_saddle": "O–H 1.32 Å", "log10_prefactor": 14.7}, {"step": "CH* + O* → HCO*", "times": "8", "rev-vdW-DF2": [0.52, 1.46, -2.2, 0.5, 2.4], "r²SCAN+rVV10": [0.6, 1.5, -2.7, 0.2, 2.1], "optB88-vdW": [0.49, 1.47, -2.3, 0.4, 2.4], "RPBE": [0.38, 1.47, -2.3, 0.5, 2.4], "bonds_at_the_saddle": "C–O 1.78 Å", "log10_prefactor": 13.4}, {"step": "C* + O* → CO*", "times": "2", "rev-vdW-DF2": [-1.17, 1.65, -4.0, -1.0, 1.2], "r²SCAN+rVV10": [-1.05, 1.74, -5.0, -1.8, 0.5], "optB88-vdW": [-1.19, 1.65, -4.0, -1.0, 1.2], "RPBE": [-1.51, 1.6, -3.4, -0.5, 1.6], "bonds_at_the_saddle": "C–O 1.83 Å", "log10_prefactor": 13.6}, {"step": "CO* + O* → CO2*", "times": "10", "rev-vdW-DF2": [1.13, 1.62, -3.8, -0.8, 1.4], "r²SCAN+rVV10": [1.22, 1.52, -2.7, 0.1, 2.1], "optB88-vdW": [1.07, 1.62, -3.7, -0.7, 1.4], "RPBE": [0.49, 1.59, -3.4, -0.5, 1.6], "bonds_at_the_saddle": "O–C 1.59 Å", "log10_prefactor": 13.5}]}]}, "competing_reactions": {"fastest_steps_of_each_reactant_and_ligand": {"NiCp2*": [{"step": "NiCp2* → Ni(Cp)* + (Cp)*", "values": "as above"}, {"step": "NiCp2* → Ni(cyclo[CCHCHCHCH])(Cp)* + H*", "rev-vdW-DF2": [-1.88, 0.82, 5.7, 7.0, 7.9], "r²SCAN+rVV10": [-1.97, 0.91, 4.8, 6.2, 7.3], "optB88-vdW": [-1.82, 0.93, 4.6, 6.1, 7.1], "RPBE": [-1.21, 1.05, 3.4, 5.0, 6.2], "bonds_at_the_saddle": "C–H 1.69 Å", "log10_prefactor": 14.2}, {"step": "NiCp2* + H* → Ni(Cp)* + CpH*", "note": "Its top isn't a converged saddle, but is held where a learned potential's was.", "rev-vdW-DF2": [-1.16, 5.4, 6.5, 7.3], "r²SCAN+rVV10": [-1.06, 0.61, 6.2, 7.2, 7.9], "optB88-vdW": [-1.27, 0.73, 4.9, 6.2, 7.0], "RPBE": [-1.0, 0.9, 3.1, 4.6, 5.7], "log10_prefactor": 12.5}, {"step": "NiCp2* → NiCp2(g)", "rev-vdW-DF2": [1.74, 1.74, -1.2, 2.0, 4.2], "r²SCAN+rVV10": [1.64, 1.64, 0.0, 2.9, 4.9], "optB88-vdW": [1.64, 1.64, -0.1, 2.9, 4.9], "RPBE": [-0.05, 0.0, 13.0, 13.1, 13.1], "log10_prefactor": 17.3}], "H2O*": [{"step": "H2O* → H2O(g)", "rev-vdW-DF2": [0.44, 0.44, 10.6, 11.2, 11.6], "r²SCAN+rVV10": [0.59, 0.59, 9.0, 9.9, 10.5], "optB88-vdW": [0.46, 0.46, 10.4, 11.0, 11.5], "RPBE": [0.05, 0.05, 13.0, 13.1, 13.1], "log10_prefactor": 15.1}, {"step": "H2O* + O* → 2 OH*", "values": "as above"}, {"step": "H2O* → OH* + H*", "rev-vdW-DF2": [-0.47, 0.92, 4.2, 5.6, 6.5], "r²SCAN+rVV10": [-0.73, 1.0, 3.4, 4.9, 6.0], "optB88-vdW": [-0.45, 0.95, 4.0, 5.4, 6.4], "RPBE": [-0.17, 1.01, 3.3, 4.8, 5.9], "bonds_at_the_saddle": "O–H 1.53 Å", "log10_prefactor": 13.7}], "(Cp)*": [{"step": "(Cp)* → CHCHCHCHCH*", "values": "as above"}, {"step": "(Cp)* → cyclo[CCHCHCHCH]* + H*", "rev-vdW-DF2": [0.67, 1.19, 2.2, 4.2, 5.6], "r²SCAN+rVV10": [1.25, 1.6, 3.7, 5.1], "optB88-vdW": [0.72, 1.24, 1.6, 3.7, 5.2], "RPBE": [0.74, 1.28, 1.2, 3.4, 4.9], "bonds_at_the_saddle": "C–H 1.89 Å", "log10_prefactor": 14.7}]}, "the_precursor_alone": {"about": "One dose and purge of the precursor on the clean face at 400 °C, in rev-vdW-DF2's simulation.", "gases_given_off_less_taken_up_per_nm2": {"H2(g)": 4.8, "NiCp2(g)": -1.7, "C2H2(g)": 0.012}, "left_on_each_nm2": {"CCHCHC*": 1.9, "CCHCCHC*": 0.88, "CCHC*": 0.85, "CHCCHC*": 0.72}, "one_of_its_routes": "NiCp2(g) → Ni(s) + 2 CCHCCHC* + 3 H2(g)", "steps": [{"step": "NiCp2(g) → NiCp2*", "values": "as above"}, {"step": "NiCp2* → Ni(Cp)* + (Cp)*", "values": "as above"}, {"step": "Ni(Cp)* → Ni* + (Cp)*", "values": "as above"}, {"step": "(Cp)* → CHCHCHCHCH*", "times": "2", "values": "as above"}, {"step": "CHCHCHCHCH* → CHCHCCHCH* + H*", "times": "2", "values": "as above"}, {"step": "CHCHCCHCH* → CHCHCCHC* + H*", "times": "2", "values": "as above"}, {"step": "CHCHCCHC* → CCHCCHC* + H*", "times": "2", "values": "as above"}, {"step": "2 H* → H2*, with no saddle by assumption", "times": "3", "values": "as above"}, {"step": "H2* → H2(g)", "times": "3", "values": "as above"}, {"step": "Ni* → Ni(s)", "values": "as above"}]}, "by_thermodynamics": {"about": "Each reactant's most favourable overall reaction by itself or with the film, whatever its rate, among the calculated solids and this network's gases, by rev-vdW-DF2's free energy at 300 °C.", "NiCp2": {"reaction": "NiCp2(g) → Ni(s) + 15/2 C(s) + 5/2 CH4(g)", "electronic energy, and free energy at 200, 300 and 400 °C with each gas at 1 bar, in eV": {"rev-vdW-DF2": [-5.53, -6.18, -6.31, -6.42], "r²SCAN+rVV10": [-5.37, -6.02, -6.15, -6.26], "optB88-vdW": [-5.64, -6.3, -6.43, -6.54], "RPBE": [-4.35, -5.0, -5.13, -5.24]}, "agreement": "The functionals agree on the sign at 300 °C, where they differ by up to 1.30 eV, or 22% of its mean size."}, "H2O": "none"}, "decomposition_in_the_gas": {"method": "Single points in Gaussian bases in our DFT code, on PBE0-D3(BJ) structures, for the single steps that a search with the learned potential OrbMol-v2 found likeliest. Saddles have transition-state theory's rates, and bonds that break without one a ceiling, from rejoining at every collision. The rates are for 10 Pa of the vapour in 100 Pa of N2, and are forward ones alone, so less is lost where the products rejoin. Surfaces, chains and routes of several steps aren't counted, and can be far faster. Against 5 measured rates of silanes' and aluminium alkyls' eliminations at high pressure, the rates were off by a mean factor of 18.1 in ωB97M-V, 19.8 in PBE0-D3(BJ) and 86.0 in r²SCAN-D4. As free-energy barriers, in ωB97M-V, 8 differences between them of over 0.2 eV (0.68 on average) were 29% off, and 100% had the right sign. So ωB97M-V missed our pass mark (tenfold, with differences under 50% off and 85% right in sign). No transition metal's rate was checked, nor the slowing at low pressure. These rates aren't in the simulation.", "NiCp2": {"fastest_at_400_°C": "NiCp2 → NiCp + Cp", "doubts": ["Some of these results are doubtful; see the notes after them."], "log10 of a ceiling on the calculated channels' forward rate per second at 200, 300 and 400 °C": {"ωB97M-V": [-16.3, -10.0, -5.5], "PBE0-D3(BJ)": [-17.3, -10.8, -6.2], "r²SCAN-D4": [-20.6, -13.5, -8.5], "ωB97M(2)": [-19.8, -12.8, -7.9], "CCSD(T)": [-20.6, -13.5, -8.5]}, "notes_on_the_results": {"doubts": ["ωB97M-V's energy of NiCp2 → NiCp + Cp is 38 kJ/mol below CCSD(T)'s 390 (both electronic), so the main value is unsure."]}}, "H2O": {"fastest_at_400_°C": "H2O → OH + H", "log10 of a ceiling on the calculated channels' forward rate per second at 200, 300 and 400 °C": {"ωB97M-V": [-45.4, -36.0, -29.4], "PBE0-D3(BJ)": [-44.1, -35.0, -28.5], "r²SCAN-D4": [-44.1, -34.9, -28.5], "ωB97M(2)": [-45.7, -36.3, -29.6], "CCSD(T)": [-45.7, -36.3, -29.6]}}}}, "simulated_growth": {"about": "Simulated every 25 °C. Growth is the metal's atoms a nm² in the last cycle, and counts from 0.15. It's unlimited, as in chemical vapour deposition, if it's over 30 or if a dose of the precursor by itself still deposits over a quarter as much after 200 to 1,900 s of it, on the shared steps, which lack any traps or routes that this cycle's add. That deposit may then still be changing, by tenfold or more. What one reactant deposits otherwise is named at about that share, and etching is a net loss of the metal. Such rates assume an endless supply of gas. Self-limited growth needn't be saturated, since the cycle may clear the residues that stop a reactant by itself. A window is where growth is self-limited, the metal's share of the deposit is within 9 at.% of the film's, the precursor doesn't go on depositing with its residues, and no foreign solid is named. One is named only if it's favoured at the end of every dose (in unlimited growth, of the precursor's), among the elements and the incomplete set of compounds, nearly all binary, that were calculated. The face also has to hold over one atom a nm² of each of its foreign elements, even if only in whole ligands, so a solid may be favoured within a window too. Of several, the one that gains most for each of its atoms is named, though another may be more stable. Where the cycles swing, and no solid passes that test in all of them, one that passes it in over half of them is named. All four functionals put every checked deposition from a halide, a carbonyl or RuO4 too far uphill, by about half of its enthalpy's mean size, so a lack of growth, or etching, may be false even where they agree.", "doubt": "With no Hubbard U, rev-vdW-DF2 forms NiO from its elements with a static energy of -1.50 eV, 40% less in size than r²SCAN+rVV10's -2.51, so it may miss an oxide. The precursor's carbon has no sink in the model's main runs, so any that stays shuts the face, and limits the growth by assumption. A lack of deposition by the precursor alone, or a window's upper end, is therefore no sign that it's stable. In the other limit, if its carbon can also become graphite with no barrier, which may be too easy, the precursor alone first goes on depositing at 275 °C in rev-vdW-DF2. Only bare C atoms and chains become graphite, so any other fragments can jam the face, and delay that by over 100 K. Whether rev-vdW-DF2 has a window rests on which adsorbates are assumed to crowd each other.", "rev-vdW-DF2": {"outcomes": {"50 to 250 °C": "no growth of Ni, with solid C favoured", "275 °C": "self-limited growth, with solid C favoured", "300 to 650 °C": "self-limited growth"}, "°C": [100, 150, 200, 250, 300, 350, 400], "Ni in a cycle": [0, 0, 0, 0.14, 1.8, 1.9, 2.0], "Ni from the precursor alone, with no sink for its carbon": [0, 0, 0, 0, 0, 0, 0], "Ni from the precursor alone, if its residues can form solids, and its carbon graphite, with no barrier": [0, 0, 0, 0, 2.0, 6.4, 100], "earlier_cycles_that_did_grow_where_the_last_doesn't,_if_ten_or_more": {"50 °C": 12}, "C left in broken ligands by its first dose": [15, 16, 16, 17, 17, 17, 17], "at_250_°C_where_the_cycles_give_no_growth": {"left_on_each_nm2": {"O*": 5.8, "CCHCHC*": 1.5, "CHCCHC*": 1.4, "CCHCCHC*": 0.74}, "most_limiting_step": "CH* + O* → HCO*, in the dose and purge of H2O. Its barrier on the bare face is 1.46 eV. Made ten times faster both ways, it raises the growth a few cycles later from 0.14 to 0.68, the most of 29 tried that pile up no residue. Over the last 20 of 200 more cycles the mean growth is 0.68 with that haste, and 0.14 without."}}, "r²SCAN+rVV10": {"outcomes": {"50 to 250 °C": "no growth of Ni, with solid C favoured", "275 to 325 °C": "self-limited growth, with solid NiO favoured", "350 to 650 °C": "self-limited growth"}, "°C": [100, 150, 200, 250, 300, 350, 400], "Ni in a cycle": [0, 0, 0, 0.074, 1.8, 1.9, 1.9], "Ni from the precursor alone, with no sink for its carbon": [0.0055, 0, 0, 0, 0, 0, 0], "Ni from the precursor alone, if its residues can form solids, and its carbon graphite, with no barrier": [0.0056, 0, 0, 1.1, 3.1, 33, 460], "still_changing_in_the_last_cycle": "50 to 75 °C", "C left in broken ligands by its first dose": [13, 16, 17, 17, 17, 17, 17], "at_250_°C_where_the_cycles_give_no_growth": {"left_on_each_nm2": {"O*": 6.4, "CHCCHC*": 2.9, "CCHCCHC*": 0.52, "CCHCHC*": 0.51}, "most_limiting_step": "CH* + O* → HCO*, in the dose and purge of H2O. Its barrier on the bare face is 1.50 eV. Made ten times faster both ways, it raises the growth a few cycles later from 0.074 to 1.4, the most of 26 tried that pile up no residue. Over the last 20 of 200 more cycles the mean growth is 1.4 with that haste, and 0.074 without."}}, "optB88-vdW": {"outcomes": {"50 to 225 °C": "no growth of Ni, with solid C favoured", "250 to 275 °C": "self-limited growth, with solid C favoured", "300 to 650 °C": "self-limited growth"}, "°C": [100, 150, 200, 250, 300, 350, 400], "Ni in a cycle": [0, 0, 0, 0.18, 1.8, 1.9, 2.1], "Ni from the precursor alone, with no sink for its carbon": [0, 0, 0, 0, 0, 0, 0], "Ni from the precursor alone, if its residues can form solids, and its carbon graphite, with no barrier": [0, 0, 0, 0, 1.9, 6.5, 92], "C left in broken ligands by its first dose": [14, 16, 16, 16, 16, 17, 17], "at_225_°C_where_the_cycles_give_no_growth": {"left_on_each_nm2": {"O*": 9.3, "CHCCHC*": 1.9, "CCHCHC*": 1.1, "CCHCCHC*": 0.86}, "most_limiting_step": "CHC* → C2* + H*, in the dose and purge of H2O. Its barrier on the bare face is 1.35 eV. Made ten times faster both ways, it raises the growth a few cycles later from 0.0034 to 0.012, the most of 26 tried that pile up no residue. Over the last 20 of 200 more cycles the mean growth is 0.0083 with that haste, and 0.0031 without."}}, "RPBE": {"outcomes": {"50 to 650 °C": "no growth of Ni"}, "°C": [100, 150, 200, 250, 300, 350, 400], "Ni in a cycle": [0, 0, 0, 0, 0, 0, 0], "Ni from the precursor alone, with no sink for its carbon": [0, 0, 0, 0, 0, 0, 0], "Ni from the precursor alone, if its residues can form solids, and its carbon graphite, with no barrier": [0, 0, 0, 0, 0, 0, 0], "C left in broken ligands by its first dose": [0, 0, 0, 0, 0, 0, 0], "at_400_°C_where_the_cycles_give_no_growth": {"left_on_each_nm2": {"O*": 4.8}, "most_limiting_step": "NiCp2* → Ni(Cp)* + (Cp)*, in the dose and purge of NiCp2. Its barrier on the bare face is 0.67 eV. Made ten times faster both ways, it raises the growth a few cycles later from 6.3e-06 to 5.7e-05, the most of 38 tried that pile up no residue. Over the last 20 of 200 more cycles the mean growth is 5.7e-05 with that haste, and 6.3e-06 without."}}, "rev-vdW-DF2, if every adsorbate crowds every other": {"50 to 525 °C": "no growth of Ni, with solid C favoured", "550 to 600 °C": "self-limited growth, with solid C favoured", "625 to 650 °C": "self-limited growth"}}, "one_simulated_cycle": {"about": "Cycle 4 of rev-vdW-DF2's simulation at 350 °C, on each nm². Only the largest amounts are given.", "doses": [{"dose": "NiCp2", "gases_given_off_less_taken_up": {"H2(g)": 4.8, "NiCp2(g)": -1.9, "CO2(g)": 1.4, "CO(g)": 0.9, "H2O(g)": 0.89}, "left_after_its_purge": {"O*": 4.5, "CCHCHC*": 1.6, "CHCCHC*": 1.4, "CCHCCHC*": 0.69, "CCHC*": 0.54}}, {"dose": "H2O", "gases_given_off_less_taken_up": {"H2(g)": 40, "H2O(g)": -36, "CO2(g)": 15, "CO(g)": 2.2}, "left_after_its_purge": {"O*": 9.1}}]}, "simulated_window_up_to_400_°C": {"rev-vdW-DF2": "300 to 400 °C", "r²SCAN+rVV10": "350 to 400 °C", "optB88-vdW": "300 to 400 °C", "RPBE": "none", "agreement": "The functionals disagree on whether there is one.", "rev-vdW-DF2, if every adsorbate crowds every other": "none", "what the precursor's own deposition leaves of each window if its carbon can also become graphite with no barrier": {"rev-vdW-DF2": "none", "r²SCAN+rVV10": "none", "optB88-vdW": "none"}, "caveat": "Within rev-vdW-DF2's window, a long dose of the precursor by itself favours solid C. It might go on decomposing on that solid, which the model can't show, so a real window may end far lower.", "solids_within_a_cycle": "At 350 °C rev-vdW-DF2 favours solid C after NiCp2, by 1.05 eV an atom. The model keeps such atoms on top, for another dose to remove, so a real film may be less pure, or that solid.", "self-limited growth, without the window's other conditions": {"rev-vdW-DF2": "275 to 400 °C", "r²SCAN+rVV10": "275 to 400 °C", "optB88-vdW": "250 to 400 °C", "RPBE": "none"}}}